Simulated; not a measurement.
{"material": "Ni₅Ga₃ on β-Ga₂O₃(100)", "family": "contacts to zinc oxide and gallium oxide", "design": {"semiconductor": "beta-Ga2O3", "face": "(100)", "contact": "Ni5Ga3"}, "name": "Ni₅Ga₃ on β-Ga₂O₃(100)", "semiconductor": "beta-Ga2O3", "semiconductor_face": "(100)", "contact": "Ni5Ga3", "contact_structure": "relaxed from COD 1523251", "contact_space_group": "Cmmm", "spin": "none, so any magnetic order is left out", "terminating_element": null, "segregated_element": null, "method": "Periodic cells of alternating semiconductor and contact, each with two interfaces and its own orientation of the contact, which takes the strain. The learned potential PET-MAD chose each cell's endings and arrangement. The DFT code then relaxed all but the semiconductor's middle in r²SCAN (PAW, 480 eV). A barrier joins r²SCAN's Fermi level to the bulk's HSE06 band edges through the electrostatic potential in that middle. It and the interface energy are means of the cell's two interfaces. The interface energy is against the bulk semiconductor and the strained contact, whose strain energy is the learned potential's, at the chemical potentials given, which are in the middle of any range that is left free, and against the pure element for any added atoms. That with no reservoir has each cell at the potentials that favour it least, of those that the two crystals allow. A relaxation has settled once its forces are under 0.12 eV/Å and the next step promises under 0.03 eV, or once they are under 0.35 eV/Å and two steps have gained under 0.03 eV.", "check_against_measurements": {"summary": "This method failed its comparison with measurements on such contacts. Against published electron barriers of 28 contacts on ZnO and β-Ga₂O₃, it was 0.57 eV off (root mean square), and 0.28 eV too low on average. The difference between two contacts was 0.75 eV off, which is worse than the 0.25 eV of predicting none, as it makes barriers vary with the metal far more than measured ones do. Compounds and interface energies are unchecked. That comparison came before the search was made to favour stoichiometric faces, and a rerun of most of its cases was still worse than predicting none. The calculated gaps of ZnO and β-Ga₂O₃ are only 2.50 and 4.19 eV, against a measured 3.35 (as quoted in Allen's thesis, University of Canterbury, 2008) and 4.88 (as quoted by Mock et al., Physical Review B 96, 245205, 2017), so hole barriers are probably too low. So these values are this method's, and aren't known to be a real contact's.", "properties": {}}, "notes": ["every interface is clean and at 0 K; the search lets the outer 3 to 4 Å of each crystal mix, which for a reactive metal can take up most or all of the contact, as that may be only 11 Å thick", "the search is short and can miss the lowest arrangement, and the barriers have no image lowering or band bending", "the k-mesh is shifted to leave out the zone's centre, so states at a band's very edge aren't sampled; a negative barrier means that the Fermi level lies in the band, and its size is rough", "in choosing the cells, any more or less O than a stoichiometric face has was priced at whichever end of the semiconductor's range of chemical potentials favours it least"], "caution": "Some of these results are doubtful; see the notes after them.", "electron_barrier_eV": 0.52, "hole_barrier_eV": 3.67, "hse06_band_gap_eV": 4.19, "interface_energy_J_per_m2": 1.68, "interface_energy_with_no_reservoir_J_per_m2": 1.95, "values_are": "means over the cells", "cells_without_a_result": 0, "barrier_standard_error_eV": 0.17, "barrier_standard_error_is": "from these cells' scatter", "chemical_potentials_against_the_elements_eV": {"Ga": -0.48, "O": -3.16, "Ni": -0.29}, "cells": [{"contact_face": "(021)", "contact_strains_percent": [5.4, -4.5], "area_angstrom2": 35.3, "formula": "Ga44Ni25O40", "electron_barrier_eV": 0.83, "hole_barrier_eV": 3.36, "interface_energy_J_per_m2": 1.5, "rough_electron_barriers_at_the_semiconductors_upper_and_lower_faces_from_the_field_in_its_middle_eV": [0.97, 0.69], "k_mesh": [6, 6, 1], "largest_force_eV_per_angstrom": 0.067, "relaxation_settled": true, "thickest_mixed_layer_angstrom": 0.0, "contact_atoms": 43, "contact_atoms_over_3.6_angstrom_from_the_semiconductors": 31, "structure_from_the_learned_potential": {"lattice_angstrom": [[-6.077, 0.0, 0.0], [-3.038, -5.808, 0.0], [0.532, 2.779, 34.812]], "species": ["Ga", "Ga", "Ni", "Ga", "Ni", "Ni", "Ni", "Ni", "Ga", "Ga", "Ga", "Ga", "O", "O", "O", "O", "Ga", "Ga", "Ga", "Ga", "O", "O", "O", "O", "O", "O", "O", "O", "Ga", "Ga", "Ga", "Ga", "O", "O", "O", "O", "Ga", "Ga", "Ga", "Ga", "O", "O", "O", "O", "O", "O", "O", "O", "Ga", "Ga", "Ga", "Ga", "O", "O", "O", "O", "Ga", "Ga", "Ga", "Ga", "O", "O", "O", "O", "O", "O", "O", "O", "Ga", "Ga", "Ga", "Ga", "O", "O", "O", "O", "Ga", "Ga", "Ga", "Ga", "Ni", "Ni", "Ni", "Ni", "Ni", "Ni", "Ga", "Ga", "Ga", "Ni", "Ni", "Ni", "Ni", "Ga", "Ga", "Ni", "Ga", "Ni", "Ni", "Ni", "Ni", "Ga", "Ga", "Ni", "Ga", "Ni", "Ni", "Ni", "Ni"], "cartesian_positions_angstrom": [[-7.59, -5.741, -13.533], [-3.874, -4.183, -13.403], [-5.992, -2.909, -13.35], [-2.094, -1.643, -13.13], [-5.668, -5.215, -12.122], [-0.318, -0.473, -12.096], [-7.806, -3.977, -12.032], [-4.284, -1.718, -12.017], [-6.044, -2.868, -10.886], [-3.086, -2.955, -10.59], [-7.584, -5.762, -10.278], [-4.552, -5.772, -10.086], [-6.099, -5.787, -9.031], [-3.003, -5.699, -9.028], [-6.076, -2.883, -8.926], [-3.048, -2.883, -8.768], [-1.481, -2.871, -7.791], [-4.606, -2.848, -7.775], [-3.034, -5.827, -7.073], [-3.042, -0.06, -7.07], [-1.499, -1.244, -6.992], [-4.576, -1.245, -6.945], [-4.577, -4.458, -6.892], [-7.576, -4.46, -6.879], [-3.041, -5.644, -5.066], [-6.073, -5.657, -5.068], [-3.038, -3.038, -4.931], [-6.076, -3.038, -4.931], [-7.596, -4.247, -4.864], [-4.557, -4.247, -4.864], [-6.076, -1.428, -4.054], [-3.038, -1.428, -4.054], [-4.557, -1.385, -3.02], [-1.519, -1.385, -3.02], [-7.596, -4.382, -2.931], [-4.557, -4.382, -2.931], [-6.076, -4.339, -1.897], [-3.038, -4.339, -1.897], [-4.557, -1.52, -1.087], [-1.519, -1.52, -1.087], [-3.038, -2.729, -1.02], [-6.076, -2.729, -1.02], [-3.038, -0.118, -0.913], [-6.076, -0.118, -0.913], [-4.557, -1.303, 0.913], [-1.519, -1.303, 0.913], [-7.596, -4.5, 1.02], [-4.557, -4.5, 1.02], [-6.076, -5.709, 1.087], [-3.038, -5.709, 1.087], [-4.557, -2.89, 1.897], [-1.519, -2.89, 1.897], [-3.038, -2.847, 2.931], [-6.076, -2.847, 2.931], [-3.038, -0.036, 3.02], [-6.076, -0.036, 3.02], [-4.557, -5.802, 4.054], [-7.596, -5.802, 4.054], [-3.038, -2.982, 4.864], [-6.076, -2.982, 4.864], [-7.596, -4.192, 4.931], [-4.557, -4.192, 4.931], [-1.508, -1.573, 5.069], [-4.562, -1.572, 5.065], [-3.04, -2.783, 6.875], [-6.065, -2.757, 6.894], [-3.041, -0.142, 6.917], [-6.076, -0.156, 7.073], [-4.548, -1.361, 7.046], [-1.544, -1.364, 7.05], [-6.007, -4.369, 7.798], [-2.984, -4.326, 7.897], [-7.494, -4.28, 8.909], [-4.531, -4.347, 8.934], [-4.546, -1.495, 8.991], [-1.705, -1.496, 8.99], [-6.173, -1.514, 9.897], [-3.17, -1.442, 10.317], [-7.176, -3.769, 10.747], [-4.517, -4.584, 10.866], [-8.522, -5.674, 11.278], [-5.227, -2.41, 11.999], [-1.343, -1.21, 12.098], [-6.356, -5.491, 12.127], [-2.888, -3.395, 12.132], [-4.699, -4.46, 13.492], [-5.652, -0.018, 13.505], [-3.269, -1.613, 13.518], [-6.884, -3.226, 13.612], [-6.675, -5.412, 14.806], [-1.35, -0.891, 14.852], [-2.831, -3.708, 14.842], [-5.096, -2.145, 14.864], [-4.871, -4.372, 15.978], [-5.498, -0.128, 16.164], [-7.013, -3.052, 16.157], [-3.084, -1.7, 16.343], [-2.911, -3.946, 17.453], [-6.636, -5.217, 17.479], [-5.115, -2.299, 17.483], [-1.254, -0.664, 17.514], [-7.167, -2.905, 18.618], [-4.763, -4.469, 18.791], [-3.202, -1.573, 18.826], [-5.349, -0.237, 18.965], [-5.135, -2.443, 20.069], [-2.873, -3.808, 20.092], [-1.324, -0.803, 20.138], [-6.562, -5.044, 20.168]]}, "structure_relaxed_in_r2scan": {"lattice_angstrom": [[-6.077, 0.0, 0.0], [-3.038, -5.808, 0.0], [0.561, 2.769, 34.76]], "species": ["Ga", "Ga", "Ni", "Ga", "Ni", "Ni", "Ni", "Ni", "Ga", "Ga", "Ga", "Ga", "O", "O", "O", "O", "Ga", "Ga", "Ga", "Ga", "O", "O", "O", "O", "O", "O", "O", "O", "Ga", "Ga", "Ga", "Ga", "O", "O", "O", "O", "Ga", "Ga", "Ga", "Ga", "O", "O", "O", "O", "O", "O", "O", "O", "Ga", "Ga", "Ga", "Ga", "O", "O", "O", "O", "Ga", "Ga", "Ga", "Ga", "O", "O", "O", "O", "O", "O", "O", "O", "Ga", "Ga", "Ga", "Ga", "O", "O", "O", "O", "Ga", "Ga", "Ga", "Ga", "Ni", "Ni", "Ni", "Ni", "Ni", "Ni", "Ga", "Ga", "Ga", "Ni", "Ni", "Ni", "Ni", "Ga", "Ga", "Ni", "Ga", "Ni", "Ni", "Ni", "Ni", "Ga", "Ga", "Ni", "Ga", "Ni", "Ni", "Ni", "Ni"], "cartesian_positions_angstrom": [[-7.594, -5.744, -13.487], [-3.893, -4.179, -13.374], [-6.013, -2.878, -13.336], [-2.1, -1.633, -13.11], [-5.663, -5.192, -12.115], [-0.325, -0.488, -12.082], [-7.82, -3.954, -12.029], [-4.273, -1.739, -12.008], [-6.033, -2.881, -10.887], [-3.086, -2.959, -10.557], [-7.583, -5.76, -10.294], [-4.552, -5.755, -10.095], [-6.096, -5.798, -9.012], [-3.006, -5.695, -9.009], [-6.072, -2.882, -8.903], [-3.043, -2.884, -8.723], [-1.471, -2.864, -7.779], [-4.607, -2.842, -7.764], [-3.032, -5.826, -7.077], [-3.042, -0.06, -7.072], [-1.498, -1.242, -6.959], [-4.578, -1.243, -6.916], [-4.577, -4.457, -6.867], [-7.573, -4.458, -6.856], [-3.041, -5.639, -5.041], [-6.073, -5.65, -5.042], [-3.038, -3.038, -4.931], [-6.076, -3.038, -4.931], [-7.596, -4.247, -4.864], [-4.557, -4.247, -4.864], [-6.076, -1.428, -4.054], [-3.038, -1.428, -4.054], [-4.557, -1.385, -3.02], [-1.519, -1.385, -3.02], [-7.596, -4.382, -2.931], [-4.557, -4.382, -2.931], [-6.076, -4.339, -1.897], [-3.038, -4.339, -1.897], [-4.557, -1.52, -1.087], [-1.519, -1.52, -1.087], [-3.038, -2.729, -1.02], [-6.076, -2.729, -1.02], [-3.038, -0.118, -0.913], [-6.076, -0.118, -0.913], [-4.557, -1.303, 0.913], [-1.519, -1.303, 0.913], [-7.596, -4.5, 1.02], [-4.557, -4.5, 1.02], [-6.076, -5.709, 1.087], [-3.038, -5.709, 1.087], [-4.557, -2.89, 1.897], [-1.519, -2.89, 1.897], [-3.038, -2.847, 2.931], [-6.076, -2.847, 2.931], [-3.038, -0.036, 3.02], [-6.076, -0.036, 3.02], [-4.557, -5.802, 4.054], [-7.596, -5.802, 4.054], [-3.038, -2.982, 4.864], [-6.076, -2.982, 4.864], [-7.596, -4.192, 4.931], [-4.557, -4.192, 4.931], [-1.509, -1.582, 5.042], [-4.56, -1.58, 5.038], [-3.043, -2.787, 6.854], [-6.058, -2.764, 6.867], [-3.034, -0.154, 6.889], [-6.078, -0.166, 7.024], [-4.546, -1.366, 7.054], [-1.542, -1.376, 7.06], [-5.99, -4.381, 7.777], [-2.984, -4.345, 7.872], [-7.489, -4.288, 8.844], [-4.519, -4.373, 8.902], [-4.563, -1.498, 8.978], [-1.708, -1.514, 8.982], [-6.192, -1.52, 9.922], [-3.21, -1.45, 10.363], [-7.2, -3.797, 10.689], [-4.479, -4.598, 10.859], [-8.492, -5.713, 11.292], [-5.293, -2.488, 11.948], [-1.355, -1.112, 12.133], [-6.357, -5.395, 12.157], [-2.874, -3.393, 12.125], [-4.704, -4.426, 13.522], [-5.681, 0.06, 13.509], [-3.333, -1.574, 13.439], [-6.898, -3.177, 13.601], [-6.687, -5.383, 14.782], [-1.373, -0.898, 14.82], [-2.839, -3.622, 14.823], [-5.112, -2.11, 14.838], [-4.877, -4.351, 15.957], [-5.508, -0.094, 16.143], [-7.012, -3.026, 16.146], [-3.097, -1.655, 16.317], [-2.921, -3.897, 17.416], [-6.632, -5.202, 17.458], [-5.115, -2.282, 17.458], [-1.244, -0.669, 17.493], [-7.157, -2.905, 18.599], [-4.747, -4.47, 18.772], [-3.196, -1.564, 18.794], [-5.343, -0.218, 18.947], [-5.129, -2.429, 20.034], [-2.857, -3.777, 20.057], [-1.313, -0.823, 20.111], [-6.546, -5.044, 20.142]]}}, {"contact_face": "(021)", "contact_strains_percent": [5.4, -4.5], "area_angstrom2": 35.3, "formula": "Ga43Ni25O40", "electron_barrier_eV": 0.76, "hole_barrier_eV": 3.42, "interface_energy_J_per_m2": 1.52, "rough_electron_barriers_at_the_semiconductors_upper_and_lower_faces_from_the_field_in_its_middle_eV": [0.51, 1.02], "k_mesh": [6, 6, 1], "largest_force_eV_per_angstrom": 0.117, "relaxation_settled": true, "thickest_mixed_layer_angstrom": 0.0, "contact_atoms": 42, "contact_atoms_over_3.6_angstrom_from_the_semiconductors": 28, "structure_from_the_learned_potential": {"lattice_angstrom": [[-6.077, 0.0, 0.0], [-3.038, -5.808, 0.0], [-1.99, -0.377, 34.533]], "species": ["Ga", "Ga", "Ni", "Ga", "Ni", "Ni", "Ni", "Ni", "Ga", "Ni", "Ga", "Ga", "O", "O", "O", "O", "Ga", "Ga", "Ga", "Ga", "O", "O", "O", "O", "O", "O", "O", "O", "Ga", "Ga", "Ga", "Ga", "O", "O", "O", "O", "Ga", "Ga", "Ga", "Ga", "O", "O", "O", "O", "O", "O", "O", "O", "Ga", "Ga", "Ga", "Ga", "O", "O", "O", "O", "Ga", "Ga", "Ga", "Ga", "O", "O", "O", "O", "O", "O", "O", "O", "Ga", "Ga", "Ga", "Ga", "O", "O", "O", "O", "Ga", "Ga", "Ga", "Ga", "Ni", "Ni", "Ni", "Ni", "Ga", "Ni", "Ga", "Ga", "Ni", "Ni", "Ni", "Ni", "Ga", "Ni", "Ga", "Ga", "Ni", "Ni", "Ni", "Ni", "Ga", "Ni", "Ga", "Ga", "Ni", "Ni", "Ni", "Ni"], "cartesian_positions_angstrom": [[-1.224, -1.354, -13.272], [-7.964, -5.618, -13.321], [-3.357, -2.581, -13.211], [-5.529, -3.877, -13.075], [-3.743, -4.975, -12.0], [-2.99, -0.346, -11.964], [-7.638, -3.693, -11.962], [-5.272, -1.627, -11.879], [-3.393, -2.745, -10.782], [-5.665, -3.763, -10.609], [-7.62, -5.606, -10.188], [-4.567, -5.855, -9.995], [-3.003, -5.782, -8.999], [-6.124, -5.788, -8.956], [-6.054, -2.897, -8.94], [-3.054, -2.871, -8.906], [-1.498, -2.892, -7.881], [-4.574, -2.867, -7.818], [-6.067, -0.064, -7.042], [-3.044, -0.076, -7.028], [-1.508, -1.281, -7.008], [-4.562, -1.284, -6.919], [-7.603, -4.459, -6.888], [-4.549, -4.47, -6.886], [-3.041, -5.652, -5.055], [-6.072, -5.653, -5.058], [-3.038, -3.038, -4.931], [-6.076, -3.038, -4.931], [-7.596, -4.247, -4.864], [-4.557, -4.247, -4.864], [-6.076, -1.428, -4.054], [-3.038, -1.428, -4.054], [-4.557, -1.385, -3.02], [-1.519, -1.385, -3.02], [-7.596, -4.382, -2.931], [-4.557, -4.382, -2.931], [-6.076, -4.339, -1.897], [-3.038, -4.339, -1.897], [-4.557, -1.52, -1.087], [-1.519, -1.52, -1.087], [-3.038, -2.729, -1.02], [-6.076, -2.729, -1.02], [-3.038, -0.118, -0.913], [-6.076, -0.118, -0.913], [-4.557, -1.303, 0.913], [-1.519, -1.303, 0.913], [-7.596, -4.5, 1.02], [-4.557, -4.5, 1.02], [-6.076, -5.709, 1.087], [-3.038, -5.709, 1.087], [-4.557, -2.89, 1.897], [-1.519, -2.89, 1.897], [-3.038, -2.847, 2.931], [-6.076, -2.847, 2.931], [-3.038, -0.036, 3.02], [-6.076, -0.036, 3.02], [-4.557, -5.802, 4.054], [-7.596, -5.802, 4.054], [-3.038, -2.982, 4.864], [-6.076, -2.982, 4.864], [-7.596, -4.192, 4.931], [-4.557, -4.192, 4.931], [-1.515, -1.573, 5.07], [-4.561, -1.584, 5.068], [-3.02, -2.769, 6.876], [-6.094, -2.773, 6.894], [-3.062, -0.175, 6.953], [-6.056, -0.182, 6.991], [-1.526, -1.361, 7.068], [-4.554, -1.404, 7.076], [-2.989, -4.36, 7.783], [-6.115, -4.38, 7.787], [-4.551, -4.347, 8.768], [-7.592, -4.341, 8.926], [-1.553, -1.444, 9.026], [-4.535, -1.533, 9.037], [-6.085, -1.482, 10.087], [-3.046, -1.478, 10.274], [-4.519, -4.457, 10.586], [-7.631, -4.379, 10.883], [-3.315, -3.243, 12.027], [-5.868, -5.493, 12.025], [-1.207, -1.984, 12.097], [-4.972, -0.915, 12.123], [-5.506, -3.156, 13.13], [-7.68, -4.426, 13.351], [-3.725, -5.695, 13.402], [-3.051, -1.446, 13.532], [-3.542, -3.529, 14.643], [-1.159, -2.292, 14.718], [-5.741, -5.097, 14.674], [-4.971, -0.924, 14.745], [-7.793, -4.529, 15.844], [-0.827, -0.061, 15.988], [-5.344, -2.952, 16.016], [-2.94, -1.39, 16.197], [-5.81, -4.956, 17.293], [-3.47, -3.701, 17.323], [-4.989, -0.782, 17.332], [-7.197, -2.433, 17.355], [-0.956, -0.201, 18.476], [-3.081, -1.528, 18.672], [-7.657, -4.434, 18.64], [-5.221, -2.845, 18.816], [-5.002, -0.633, 19.934], [-5.753, -5.113, 19.932], [-1.201, -2.299, 19.958], [-3.423, -3.908, 19.976]]}, "structure_relaxed_in_r2scan": {"lattice_angstrom": [[-6.077, 0.0, 0.0], [-3.038, -5.808, 0.0], [-1.979, -0.405, 34.504]], "species": ["Ga", "Ga", "Ni", "Ga", "Ni", "Ni", "Ni", "Ni", "Ga", "Ni", "Ga", "Ga", "O", "O", "O", "O", "Ga", "Ga", "Ga", "Ga", "O", "O", "O", "O", "O", "O", "O", "O", "Ga", "Ga", "Ga", "Ga", "O", "O", "O", "O", "Ga", "Ga", "Ga", "Ga", "O", "O", "O", "O", "O", "O", "O", "O", "Ga", "Ga", "Ga", "Ga", "O", "O", "O", "O", "Ga", "Ga", "Ga", "Ga", "O", "O", "O", "O", "O", "O", "O", "O", "Ga", "Ga", "Ga", "Ga", "O", "O", "O", "O", "Ga", "Ga", "Ga", "Ga", "Ni", "Ni", "Ni", "Ni", "Ga", "Ni", "Ga", "Ga", "Ni", "Ni", "Ni", "Ni", "Ga", "Ni", "Ga", "Ga", "Ni", "Ni", "Ni", "Ni", "Ga", "Ni", "Ga", "Ga", "Ni", "Ni", "Ni", "Ni"], "cartesian_positions_angstrom": [[-1.228, -1.343, -13.246], [-7.987, -5.614, -13.323], [-3.348, -2.57, -13.206], [-5.542, -3.866, -13.067], [-3.771, -4.954, -12.001], [-3.001, -0.342, -11.949], [-7.67, -3.728, -11.96], [-5.247, -1.619, -11.893], [-3.393, -2.749, -10.769], [-5.677, -3.733, -10.623], [-7.606, -5.586, -10.179], [-4.562, -5.813, -9.991], [-2.993, -5.786, -8.984], [-6.112, -5.81, -8.933], [-6.057, -2.917, -8.922], [-3.058, -2.874, -8.886], [-1.5, -2.889, -7.877], [-4.578, -2.865, -7.812], [-6.064, -0.063, -7.038], [-3.04, -0.082, -7.022], [-1.502, -1.285, -6.984], [-4.565, -1.287, -6.898], [-7.601, -4.462, -6.872], [-4.55, -4.472, -6.868], [-3.041, -5.646, -5.035], [-6.072, -5.648, -5.04], [-3.038, -3.038, -4.931], [-6.076, -3.038, -4.931], [-7.596, -4.247, -4.864], [-4.557, -4.247, -4.864], [-6.076, -1.428, -4.054], [-3.038, -1.428, -4.054], [-4.557, -1.385, -3.02], [-1.519, -1.385, -3.02], [-7.596, -4.382, -2.931], [-4.557, -4.382, -2.931], [-6.076, -4.339, -1.897], [-3.038, -4.339, -1.897], [-4.557, -1.52, -1.087], [-1.519, -1.52, -1.087], [-3.038, -2.729, -1.02], [-6.076, -2.729, -1.02], [-3.038, -0.118, -0.913], [-6.076, -0.118, -0.913], [-4.557, -1.303, 0.913], [-1.519, -1.303, 0.913], [-7.596, -4.5, 1.02], [-4.557, -4.5, 1.02], [-6.076, -5.709, 1.087], [-3.038, -5.709, 1.087], [-4.557, -2.89, 1.897], [-1.519, -2.89, 1.897], [-3.038, -2.847, 2.931], [-6.076, -2.847, 2.931], [-3.038, -0.036, 3.02], [-6.076, -0.036, 3.02], [-4.557, -5.802, 4.054], [-7.596, -5.802, 4.054], [-3.038, -2.982, 4.864], [-6.076, -2.982, 4.864], [-7.596, -4.192, 4.931], [-4.557, -4.192, 4.931], [-1.516, -1.578, 5.049], [-4.562, -1.59, 5.048], [-3.02, -2.769, 6.859], [-6.095, -2.773, 6.876], [-3.062, -0.174, 6.931], [-6.056, -0.18, 6.973], [-1.526, -1.36, 7.068], [-4.553, -1.403, 7.077], [-2.99, -4.361, 7.778], [-6.125, -4.383, 7.78], [-4.557, -4.345, 8.738], [-7.596, -4.341, 8.916], [-1.554, -1.433, 9.011], [-4.535, -1.54, 9.02], [-6.084, -1.466, 10.091], [-3.048, -1.475, 10.296], [-4.52, -4.46, 10.568], [-7.648, -4.401, 10.894], [-3.322, -3.254, 12.028], [-5.859, -5.458, 12.041], [-1.198, -1.988, 12.086], [-4.976, -0.895, 12.111], [-5.514, -3.148, 13.114], [-7.673, -4.404, 13.358], [-3.703, -5.69, 13.392], [-3.045, -1.442, 13.493], [-3.544, -3.501, 14.627], [-1.159, -2.264, 14.709], [-5.726, -5.111, 14.668], [-4.957, -0.937, 14.728], [-7.798, -4.527, 15.812], [-0.81, -0.058, 15.975], [-5.351, -2.95, 15.991], [-2.923, -1.394, 16.195], [-5.804, -4.947, 17.26], [-3.469, -3.688, 17.297], [-4.981, -0.806, 17.311], [-7.19, -2.454, 17.355], [-0.954, -0.201, 18.44], [-3.073, -1.527, 18.664], [-7.66, -4.464, 18.606], [-5.203, -2.853, 18.812], [-4.995, -0.641, 19.928], [-5.749, -5.106, 19.912], [-1.202, -2.324, 19.942], [-3.406, -3.935, 19.962]]}}, {"contact_face": "(110)", "contact_strains_percent": [-0.1, -4.5], "area_angstrom2": 70.6, "formula": "Ga96Ni42O96", "electron_barrier_eV": 0.16, "hole_barrier_eV": 4.03, "interface_energy_J_per_m2": 1.83, "rough_electron_barriers_at_the_semiconductors_upper_and_lower_faces_from_the_field_in_its_middle_eV": [0.06, 0.25], "k_mesh": [4, 2, 1], "largest_force_eV_per_angstrom": 0.044, "relaxation_settled": true, "thickest_mixed_layer_angstrom": 0.0, "contact_atoms": 74, "contact_atoms_over_3.6_angstrom_from_the_semiconductors": 58, "structure_from_the_learned_potential": {"lattice_angstrom": [[-6.077, 0.0, 0.0], [-3.038, -11.616, 0.0], [-1.068, 3.498, 37.576]], "species": ["Ni", "Ni", "Ni", "Ni", "Ni", "Ni", "Ni", "Ni", "Ga", "Ga", "Ga", "Ga", "Ni", "Ni", "Ni", "Ni", "Ni", "Ga", "Ga", "Ga", "Ga", "O", "Ga", "O", "O", "O", "Ga", "O", "O", "O", "O", "Ga", "Ga", "Ga", "Ga", "Ga", "Ga", "O", "O", "O", "O", "O", "O", "O", "O", "Ga", "Ga", "Ga", "Ga", "Ga", "Ga", "Ga", "Ga", "O", "O", "O", "O", "O", "O", "O", "O", "O", "O", "O", "O", "O", "O", "O", "O", "Ga", "Ga", "Ga", "Ga", "Ga", "Ga", "Ga", "Ga", "O", "O", "O", "O", "O", "O", "O", "O", "Ga", "Ga", "Ga", "Ga", "Ga", "Ga", "Ga", "Ga", "O", "O", "O", "O", "O", "O", "O", "O", "O", "O", "O", "O", "O", "O", "O", "O", "Ga", "Ga", "Ga", "Ga", "Ga", "Ga", "Ga", "Ga", "O", "O", "O", "O", "O", "O", "O", "O", "Ga", "Ga", "Ga", "Ga", "Ga", "Ga", "Ga", "Ga", "O", "O", "O", "O", "O", "O", "O", "O", "O", "O", "O", "O", "O", "O", "O", "O", "Ga", "Ga", "Ga", "Ga", "Ga", "Ga", "Ga", "Ga", "O", "O", "O", "O", "O", "O", "O", "O", "Ga", "Ga", "Ga", "Ga", "Ga", "Ga", "O", "O", "Ga", "O", "O", "O", "O", "O", "O", "Ga", "Ga", "Ga", "Ga", "Ga", "Ni", "Ga", "Ga", "Ga", "Ga", "Ni", "Ni", "Ni", "Ni", "Ni", "Ni", "Ni", "Ni", "Ga", "Ga", "Ga", "Ga", "Ni", "Ni", "Ni", "Ni", "Ni", "Ni", "Ni", "Ni", "Ga", "Ga", "Ga", "Ga", "Ni", "Ni", "Ni", "Ni", "Ga", "Ga", "Ga", "Ga", "Ni", "Ni", "Ni", "Ni", "Ni", "Ni", "Ni", "Ni", "Ga", "Ga", "Ga", "Ga"], "cartesian_positions_angstrom": [[-3.058, -2.327, -15.738], [-4.965, -3.734, -15.677], [-2.735, -6.664, -15.64], [-1.151, -0.862, -15.586], [-6.517, -9.559, -15.492], [-6.918, -5.207, -15.642], [-4.651, -8.123, -15.542], [-8.406, -11.014, -15.488], [-6.773, -7.342, -14.412], [-4.428, -10.282, -14.359], [-5.185, -1.556, -14.436], [-2.823, -4.622, -14.442], [-4.912, -5.876, -14.484], [-8.666, -8.773, -14.159], [-3.185, -0.232, -14.294], [-7.024, -3.095, -14.293], [-3.36, -2.643, -13.431], [-3.999, -7.349, -13.122], [-5.219, -4.115, -13.101], [-7.457, -10.374, -13.145], [-1.575, -1.255, -12.998], [-7.494, -10.091, -11.122], [-3.143, -2.967, -11.041], [-1.379, -1.379, -11.062], [-4.762, -4.25, -11.061], [-4.554, -9.898, -11.027], [-2.954, -8.719, -10.942], [-1.514, -4.124, -10.938], [-4.661, -1.64, -10.912], [-4.552, -7.346, -11.122], [-7.509, -7.441, -10.961], [-6.027, -8.664, -10.717], [-6.165, -2.832, -10.663], [-4.53, -11.455, -10.006], [-1.509, -5.774, -10.069], [-4.541, -0.055, -10.009], [-4.58, -5.797, -10.03], [-6.057, -11.531, -9.018], [-3.045, -5.776, -9.062], [-9.09, -11.498, -8.995], [-3.076, -2.906, -9.015], [-6.083, -5.806, -9.011], [-3.009, -8.713, -8.982], [-6.042, -8.727, -8.864], [-6.118, -2.905, -8.819], [-1.611, -2.885, -7.861], [-4.542, -2.879, -7.865], [-4.492, -8.69, -7.845], [-7.599, -8.686, -7.854], [-3.038, -0.042, -7.036], [-3.036, -5.855, -7.047], [-6.079, -0.073, -7.033], [-6.076, -5.87, -7.043], [-4.546, -1.256, -7.033], [-1.543, -1.263, -7.024], [-4.538, -7.071, -7.021], [-7.602, -7.071, -7.016], [-4.55, -4.47, -6.916], [-4.537, -10.274, -6.902], [-1.548, -4.474, -6.912], [-7.591, -10.268, -6.899], [-3.036, -11.469, -5.074], [-6.075, -11.461, -5.07], [-6.077, -5.657, -5.082], [-3.042, -5.656, -5.069], [-3.038, -8.846, -4.931], [-6.076, -8.846, -4.931], [-6.076, -3.038, -4.931], [-3.038, -3.038, -4.931], [-7.596, -10.055, -4.864], [-4.557, -10.055, -4.864], [-4.557, -4.247, -4.864], [-1.519, -4.247, -4.864], [-6.076, -1.428, -4.054], [-3.038, -1.428, -4.054], [-6.076, -7.236, -4.054], [-3.038, -7.236, -4.054], [-4.557, -1.385, -3.02], [-1.519, -1.385, -3.02], [-4.557, -7.193, -3.02], [-7.596, -7.193, -3.02], [-7.596, -10.19, -2.931], [-4.557, -10.19, -2.931], [-4.557, -4.382, -2.931], [-1.519, -4.382, -2.931], [-6.076, -10.147, -1.897], [-3.038, -10.147, -1.897], [-3.038, -4.339, -1.897], [-6.076, -4.339, -1.897], [-4.557, -1.52, -1.087], [-1.519, -1.52, -1.087], [-4.557, -7.328, -1.087], [-7.596, -7.328, -1.087], [-3.038, -2.729, -1.02], [-6.076, -2.729, -1.02], [-3.038, -8.537, -1.02], [-6.076, -8.537, -1.02], [-3.038, -0.118, -0.913], [-6.076, -0.118, -0.913], [-3.038, -5.926, -0.913], [-6.076, -5.926, -0.913], [-4.557, -1.303, 0.913], [-1.519, -1.303, 0.913], [-4.557, -7.111, 0.913], [-7.596, -7.111, 0.913], [-7.596, -10.308, 1.02], [-4.557, -10.308, 1.02], [-4.557, -4.5, 1.02], [-1.519, -4.5, 1.02], [-6.076, -11.517, 1.087], [-3.038, -11.517, 1.087], [-3.038, -5.709, 1.087], [-6.076, -5.709, 1.087], [-4.557, -2.89, 1.897], [-1.519, -2.89, 1.897], [-4.557, -8.698, 1.897], [-7.596, -8.698, 1.897], [-3.038, -2.847, 2.931], [-6.076, -2.847, 2.931], [-3.038, -8.655, 2.931], [-6.076, -8.655, 2.931], [-3.038, -0.036, 3.02], [-6.076, -0.036, 3.02], [-3.038, -5.844, 3.02], [-6.076, -5.844, 3.02], [-4.557, -11.61, 4.054], [-7.596, -11.61, 4.054], [-1.519, -5.802, 4.054], [-4.557, -5.802, 4.054], [-3.038, -2.982, 4.864], [-6.076, -2.982, 4.864], [-3.038, -8.79, 4.864], [-6.076, -8.79, 4.864], [-1.519, -4.192, 4.931], [-4.557, -4.192, 4.931], [-7.596, -10.0, 4.931], [-4.557, -10.0, 4.931], [-1.52, -1.571, 5.074], [-4.558, -1.564, 5.083], [-7.595, -7.386, 5.082], [-4.555, -7.384, 5.074], [-6.087, -2.761, 6.891], [-6.05, -8.574, 6.93], [-3.046, -8.577, 6.932], [-3.047, -2.755, 6.895], [-6.082, -5.988, 7.012], [-3.05, -5.986, 7.008], [-3.015, -0.155, 7.054], [-6.084, -0.163, 7.062], [-7.6, -7.194, 7.049], [-4.562, -7.194, 7.05], [-4.553, -1.341, 7.038], [-1.518, -1.367, 7.038], [-6.098, -4.358, 7.801], [-3.074, -4.354, 7.795], [-3.056, -10.158, 7.904], [-5.982, -10.15, 7.903], [-1.55, -4.323, 8.857], [-7.555, -10.126, 8.86], [-4.586, -4.33, 8.88], [-7.599, -7.236, 9.039], [-4.518, -10.129, 9.056], [-4.55, -7.261, 9.072], [-4.575, -1.55, 9.006], [-1.531, -1.515, 9.033], [-3.026, -7.263, 10.061], [-6.085, -7.278, 10.082], [-6.084, -1.357, 10.02], [-3.06, -1.559, 10.021], [-1.565, -4.375, 10.718], [-7.511, -10.197, 10.71], [-3.098, -5.669, 11.107], [-6.129, -5.585, 10.965], [-4.627, -4.325, 10.759], [-6.08, -8.914, 10.966], [-2.935, -11.391, 10.928], [-3.063, -3.153, 11.002], [-2.836, -8.775, 11.148], [-3.172, -0.041, 11.105], [-6.137, -2.979, 11.106], [-4.463, -10.091, 11.133], [-6.169, -2.694, 13.125], [-2.934, -0.177, 13.055], [-2.363, -8.841, 13.166], [-3.601, -5.616, 13.131], [-4.25, -10.378, 13.556], [-4.827, -8.321, 14.319], [-8.45, -11.516, 14.298], [-3.147, -2.769, 14.292], [-6.948, -5.636, 14.332], [-1.312, -1.26, 14.396], [-6.673, -9.93, 14.406], [-2.757, -7.066, 14.598], [-5.005, -4.232, 14.354], [-5.06, -6.429, 15.619], [-3.529, -0.68, 15.508], [-2.812, -9.381, 15.583], [-1.214, -3.565, 15.52], [-6.971, -7.942, 15.876], [-4.722, -10.826, 15.882], [-3.153, -5.018, 15.928], [-5.435, -2.147, 15.856], [-4.88, -8.632, 16.956], [-2.585, -11.564, 16.901], [-3.33, -2.843, 16.915], [-1.069, -5.747, 16.94], [-6.782, -10.095, 16.929], [-1.442, -1.391, 16.926], [-5.237, -4.296, 16.946], [-2.967, -7.2, 17.03], [-2.778, -9.366, 18.048], [-3.524, -0.655, 17.998], [-1.238, -3.572, 18.031], [-5.053, -6.457, 18.086], [-4.704, -10.833, 18.317], [-5.448, -2.138, 18.314], [-3.166, -5.047, 18.382], [-6.982, -7.934, 18.356], [-5.076, -8.793, 19.481], [-2.791, -11.693, 19.419], [-3.54, -3.0, 19.445], [-1.265, -5.902, 19.51], [-6.973, -10.257, 19.402], [-1.665, -1.546, 19.418], [-5.441, -4.467, 19.49], [-3.18, -7.342, 19.526], [-3.169, -9.654, 20.606], [-3.934, -0.959, 20.564], [-1.66, -3.874, 20.628], [-5.452, -6.77, 20.684], [-5.088, -11.151, 20.823], [-5.872, -2.432, 20.748], [-3.585, -5.353, 20.932], [-7.382, -8.235, 20.867]]}, "structure_relaxed_in_r2scan": {"lattice_angstrom": [[-6.077, 0.0, 0.0], [-3.038, -11.616, 0.0], [-1.019, 3.602, 37.703]], "species": ["Ni", "Ni", "Ni", "Ni", "Ni", "Ni", "Ni", "Ni", "Ga", "Ga", "Ga", "Ga", "Ni", "Ni", "Ni", "Ni", "Ni", "Ga", "Ga", "Ga", "Ga", "O", "Ga", "O", "O", "O", "Ga", "O", "O", "O", "O", "Ga", "Ga", "Ga", "Ga", "Ga", "Ga", "O", "O", "O", "O", "O", "O", "O", "O", "Ga", "Ga", "Ga", "Ga", "Ga", "Ga", "Ga", "Ga", "O", "O", "O", "O", "O", "O", "O", "O", "O", "O", "O", "O", "O", "O", "O", "O", "Ga", "Ga", "Ga", "Ga", "Ga", "Ga", "Ga", "Ga", "O", "O", "O", "O", "O", "O", "O", "O", "Ga", "Ga", "Ga", "Ga", "Ga", "Ga", "Ga", "Ga", "O", "O", "O", "O", "O", "O", "O", "O", "O", "O", "O", "O", "O", "O", "O", "O", "Ga", "Ga", "Ga", "Ga", "Ga", "Ga", "Ga", "Ga", "O", "O", "O", "O", "O", "O", "O", "O", "Ga", "Ga", "Ga", "Ga", "Ga", "Ga", "Ga", "Ga", "O", "O", "O", "O", "O", "O", "O", "O", "O", "O", "O", "O", "O", "O", "O", "O", "Ga", "Ga", "Ga", "Ga", "Ga", "Ga", "Ga", "Ga", "O", "O", "O", "O", "O", "O", "O", "O", "Ga", "Ga", "Ga", "Ga", "Ga", "Ga", "O", "O", "Ga", "O", "O", "O", "O", "O", "O", "Ga", "Ga", "Ga", "Ga", "Ga", "Ni", "Ga", "Ga", "Ga", "Ga", "Ni", "Ni", "Ni", "Ni", "Ni", "Ni", "Ni", "Ni", "Ga", "Ga", "Ga", "Ga", "Ni", "Ni", "Ni", "Ni", "Ni", "Ni", "Ni", "Ni", "Ga", "Ga", "Ga", "Ga", "Ni", "Ni", "Ni", "Ni", "Ga", "Ga", "Ga", "Ga", "Ni", "Ni", "Ni", "Ni", "Ni", "Ni", "Ni", "Ni", "Ga", "Ga", "Ga", "Ga"], "cartesian_positions_angstrom": [[-3.036, -2.364, -15.804], [-4.934, -3.767, -15.712], [-2.694, -6.712, -15.7], [-1.125, -0.91, -15.648], [-6.484, -9.593, -15.595], [-6.892, -5.251, -15.714], [-4.617, -8.169, -15.639], [-8.383, -11.056, -15.58], [-6.718, -7.388, -14.471], [-4.387, -10.324, -14.435], [-5.16, -1.574, -14.467], [-2.785, -4.663, -14.491], [-4.896, -5.901, -14.503], [-8.596, -8.836, -14.257], [-3.152, -0.258, -14.338], [-6.977, -3.134, -14.302], [-3.315, -2.67, -13.492], [-3.871, -7.371, -13.233], [-5.151, -4.138, -13.111], [-7.381, -10.38, -13.189], [-1.562, -1.267, -13.025], [-7.518, -10.049, -11.097], [-3.165, -2.964, -11.135], [-1.333, -1.357, -11.069], [-4.789, -4.249, -11.028], [-4.562, -9.879, -10.97], [-2.997, -8.671, -10.888], [-1.535, -4.102, -10.887], [-4.651, -1.644, -10.843], [-4.575, -7.362, -11.008], [-7.543, -7.422, -10.897], [-6.047, -8.644, -10.689], [-6.166, -2.827, -10.654], [-4.522, -11.456, -10.005], [-1.534, -5.747, -10.039], [-4.537, -0.028, -10.015], [-4.606, -5.79, -10.003], [-6.052, -11.534, -8.993], [-3.069, -5.767, -9.009], [-9.087, -11.492, -8.964], [-3.077, -2.9, -8.963], [-6.108, -5.783, -8.958], [-3.02, -8.704, -8.915], [-6.062, -8.719, -8.817], [-6.127, -2.887, -8.789], [-1.617, -2.877, -7.851], [-4.547, -2.866, -7.866], [-4.514, -8.68, -7.826], [-7.609, -8.674, -7.824], [-3.041, -0.048, -7.041], [-3.049, -5.852, -7.044], [-6.08, -0.074, -7.035], [-6.088, -5.866, -7.032], [-4.551, -1.258, -6.974], [-1.542, -1.262, -6.969], [-4.554, -7.071, -6.959], [-7.614, -7.07, -6.949], [-4.562, -4.461, -6.874], [-4.545, -10.271, -6.863], [-1.552, -4.468, -6.867], [-7.593, -10.266, -6.859], [-3.038, -11.459, -5.038], [-6.076, -11.452, -5.034], [-6.081, -5.647, -5.04], [-3.047, -5.645, -5.029], [-3.038, -8.846, -4.931], [-6.076, -8.846, -4.931], [-6.076, -3.038, -4.931], [-3.038, -3.038, -4.931], [-7.596, -10.055, -4.864], [-4.557, -10.055, -4.864], [-4.557, -4.247, -4.864], [-1.519, -4.247, -4.864], [-6.076, -1.428, -4.054], [-3.038, -1.428, -4.054], [-6.076, -7.236, -4.054], [-3.038, -7.236, -4.054], [-4.557, -1.385, -3.02], [-1.519, -1.385, -3.02], [-4.557, -7.193, -3.02], [-7.596, -7.193, -3.02], [-7.596, -10.19, -2.931], [-4.557, -10.19, -2.931], [-4.557, -4.382, -2.931], [-1.519, -4.382, -2.931], [-6.076, -10.147, -1.897], [-3.038, -10.147, -1.897], [-3.038, -4.339, -1.897], [-6.076, -4.339, -1.897], [-4.557, -1.52, -1.087], [-1.519, -1.52, -1.087], [-4.557, -7.328, -1.087], [-7.596, -7.328, -1.087], [-3.038, -2.729, -1.02], [-6.076, -2.729, -1.02], [-3.038, -8.537, -1.02], [-6.076, -8.537, -1.02], [-3.038, -0.118, -0.913], [-6.076, -0.118, -0.913], [-3.038, -5.926, -0.913], [-6.076, -5.926, -0.913], [-4.557, -1.303, 0.913], [-1.519, -1.303, 0.913], [-4.557, -7.111, 0.913], [-7.596, -7.111, 0.913], [-7.596, -10.308, 1.02], [-4.557, -10.308, 1.02], [-4.557, -4.5, 1.02], [-1.519, -4.5, 1.02], [-6.076, -11.517, 1.087], [-3.038, -11.517, 1.087], [-3.038, -5.709, 1.087], [-6.076, -5.709, 1.087], [-4.557, -2.89, 1.897], [-1.519, -2.89, 1.897], [-4.557, -8.698, 1.897], [-7.596, -8.698, 1.897], [-3.038, -2.847, 2.931], [-6.076, -2.847, 2.931], [-3.038, -8.655, 2.931], [-6.076, -8.655, 2.931], [-3.038, -0.036, 3.02], [-6.076, -0.036, 3.02], [-3.038, -5.844, 3.02], [-6.076, -5.844, 3.02], [-4.557, -11.61, 4.054], [-7.596, -11.61, 4.054], [-1.519, -5.802, 4.054], [-4.557, -5.802, 4.054], [-3.038, -2.982, 4.864], [-6.076, -2.982, 4.864], [-3.038, -8.79, 4.864], [-6.076, -8.79, 4.864], [-1.519, -4.192, 4.931], [-4.557, -4.192, 4.931], [-7.596, -10.0, 4.931], [-4.557, -10.0, 4.931], [-1.522, -1.582, 5.038], [-4.561, -1.577, 5.042], [-7.595, -7.392, 5.04], [-4.553, -7.393, 5.033], [-6.091, -2.771, 6.858], [-6.054, -8.573, 6.873], [-3.036, -8.58, 6.88], [-3.054, -2.765, 6.861], [-6.074, -5.978, 6.946], [-3.052, -5.976, 6.952], [-3.024, -0.158, 6.979], [-6.085, -0.163, 6.983], [-7.597, -7.185, 7.033], [-4.558, -7.194, 7.042], [-4.559, -1.344, 7.034], [-1.522, -1.366, 7.04], [-6.094, -4.369, 7.8], [-3.089, -4.362, 7.799], [-3.053, -10.172, 7.882], [-5.982, -10.16, 7.868], [-1.554, -4.338, 8.814], [-7.55, -10.147, 8.812], [-4.593, -4.342, 8.872], [-7.585, -7.252, 8.97], [-4.522, -10.134, 8.966], [-4.541, -7.266, 9.01], [-4.592, -1.549, 8.964], [-1.551, -1.51, 8.996], [-3.012, -7.278, 10.012], [-6.076, -7.306, 10.039], [-6.103, -1.381, 10.011], [-3.081, -1.568, 10.005], [-1.571, -4.403, 10.685], [-7.51, -10.212, 10.682], [-3.083, -5.688, 11.028], [-6.139, -5.617, 10.891], [-4.632, -4.35, 10.796], [-6.06, -8.938, 10.9], [-2.95, -11.391, 10.849], [-3.062, -3.173, 10.938], [-2.814, -8.784, 11.076], [-3.232, -0.08, 11.099], [-6.162, -3.01, 11.057], [-4.431, -10.079, 11.235], [-6.358, -2.794, 13.175], [-2.973, -0.185, 13.061], [-2.406, -8.884, 13.186], [-3.658, -5.668, 13.149], [-4.284, -10.386, 13.574], [-4.847, -8.342, 14.373], [-8.5, -11.536, 14.335], [-3.216, -2.747, 14.321], [-6.973, -5.647, 14.334], [-1.378, -1.256, 14.417], [-6.725, -9.956, 14.428], [-2.767, -7.089, 14.604], [-5.046, -4.257, 14.318], [-5.078, -6.426, 15.638], [-3.569, -0.662, 15.571], [-2.836, -9.387, 15.634], [-1.236, -3.56, 15.548], [-6.982, -7.942, 15.896], [-4.736, -10.817, 15.908], [-3.16, -5.013, 15.929], [-5.447, -2.135, 15.875], [-4.873, -8.606, 17.008], [-2.575, -11.542, 16.967], [-3.316, -2.822, 16.944], [-1.062, -5.722, 16.968], [-6.775, -10.072, 16.96], [-1.434, -1.368, 16.944], [-5.229, -4.27, 16.933], [-2.955, -7.176, 17.032], [-2.745, -9.323, 18.095], [-3.493, -0.62, 18.05], [-1.206, -3.534, 18.054], [-5.021, -6.414, 18.102], [-4.663, -10.8, 18.356], [-5.412, -2.109, 18.362], [-3.137, -5.001, 18.4], [-6.947, -7.893, 18.393], [-5.047, -8.76, 19.546], [-2.757, -11.659, 19.502], [-3.508, -2.968, 19.513], [-1.241, -5.865, 19.552], [-6.937, -10.218, 19.453], [-1.629, -1.511, 19.463], [-5.417, -4.428, 19.501], [-3.159, -7.296, 19.543], [-3.126, -9.602, 20.677], [-3.883, -0.911, 20.636], [-1.603, -3.823, 20.68], [-5.418, -6.719, 20.737], [-5.031, -11.112, 20.918], [-5.817, -2.389, 20.846], [-3.54, -5.305, 20.984], [-7.342, -8.186, 20.944]]}}, {"contact_face": "(110)", "contact_strains_percent": [-0.1, -4.5], "area_angstrom2": 70.6, "formula": "Ga95Ni42O96", "electron_barrier_eV": 0.32, "hole_barrier_eV": 3.87, "interface_energy_J_per_m2": 1.85, "rough_electron_barriers_at_the_semiconductors_upper_and_lower_faces_from_the_field_in_its_middle_eV": [0.58, 0.06], "k_mesh": [4, 2, 1], "largest_force_eV_per_angstrom": 0.096, "relaxation_settled": true, "thickest_mixed_layer_angstrom": 0.0, "contact_atoms": 73, "contact_atoms_over_3.6_angstrom_from_the_semiconductors": 55, "structure_from_the_learned_potential": {"lattice_angstrom": [[-6.077, 0.0, 0.0], [-3.038, -11.616, 0.0], [1.056, 2.128, 37.298]], "species": ["Ga", "Ga", "Ga", "Ga", "Ni", "Ni", "Ni", "Ni", "Ni", "Ni", "Ga", "Ni", "Ni", "Ga", "Ga", "Ga", "Ni", "Ni", "Ga", "Ga", "Ga", "Ga", "Ga", "O", "O", "O", "O", "O", "O", "O", "O", "Ga", "Ga", "Ga", "Ga", "Ga", "Ga", "Ga", "O", "O", "O", "O", "O", "O", "O", "O", "Ga", "Ga", "Ga", "Ga", "Ga", "Ga", "Ga", "Ga", "O", "O", "O", "O", "O", "O", "O", "O", "O", "O", "O", "O", "O", "O", "O", "O", "Ga", "Ga", "Ga", "Ga", "Ga", "Ga", "Ga", "Ga", "O", "O", "O", "O", "O", "O", "O", "O", "Ga", "Ga", "Ga", "Ga", "Ga", "Ga", "Ga", "Ga", "O", "O", "O", "O", "O", "O", "O", "O", "O", "O", "O", "O", "O", "O", "O", "O", "Ga", "Ga", "Ga", "Ga", "Ga", "Ga", "Ga", "Ga", "O", "O", "O", "O", "O", "O", "O", "O", "Ga", "Ga", "Ga", "Ga", "Ga", "Ga", "Ga", "Ga", "O", "O", "O", "O", "O", "O", "O", "O", "O", "O", "O", "O", "O", "O", "O", "O", "Ga", "Ga", "Ga", "Ga", "Ga", "Ga", "Ga", "Ga", "O", "O", "O", "O", "O", "O", "O", "O", "Ga", "Ga", "Ga", "Ga", "Ga", "Ga", "O", "O", "O", "O", "Ga", "O", "O", "O", "O", "Ga", "Ga", "Ga", "Ga", "Ni", "Ni", "Ni", "Ga", "Ni", "Ga", "Ga", "Ga", "Ni", "Ni", "Ni", "Ni", "Ni", "Ni", "Ni", "Ni", "Ga", "Ga", "Ga", "Ga", "Ni", "Ni", "Ni", "Ni", "Ni", "Ni", "Ni", "Ni", "Ga", "Ga", "Ga", "Ga", "Ni", "Ni", "Ni", "Ni", "Ga", "Ga", "Ga", "Ga", "Ni", "Ni", "Ni", "Ni", "Ni", "Ni", "Ni", "Ni"], "cartesian_positions_angstrom": [[-1.137, -0.532, -15.982], [-2.67, -6.367, -16.01], [-6.464, -9.255, -15.961], [-4.934, -3.438, -15.958], [-6.841, -4.859, -15.782], [-4.53, -7.837, -15.684], [-3.031, -1.936, -15.669], [-8.303, -10.708, -15.622], [-4.514, -5.454, -14.627], [-0.733, -2.536, -14.608], [-6.441, -6.872, -14.583], [-6.062, -11.34, -14.46], [-2.311, -8.394, -14.461], [-2.725, -3.872, -14.435], [-4.08, -9.966, -14.347], [-4.91, -1.178, -14.328], [-2.278, -5.986, -13.65], [-5.934, -8.855, -13.597], [-6.303, -4.473, -13.4], [-4.162, -7.316, -13.143], [-1.693, -1.079, -13.122], [-7.668, -10.271, -13.1], [-6.014, -8.64, -11.112], [-7.76, -10.157, -11.129], [-1.592, -1.493, -11.145], [-4.413, -7.312, -11.064], [-4.581, -1.651, -11.011], [-4.552, -4.154, -10.992], [-4.479, -9.93, -10.975], [-1.517, -4.098, -10.966], [-7.616, -7.438, -10.949], [-6.05, -2.913, -10.73], [-3.079, -2.914, -10.717], [-2.995, -8.707, -10.7], [-1.505, -5.798, -10.07], [-4.585, -11.51, -10.045], [-4.598, -0.065, -10.034], [-4.523, -5.747, -10.029], [-6.108, -11.591, -9.042], [-6.06, -5.739, -9.049], [-3.076, -11.624, -9.018], [-6.057, -8.727, -9.046], [-3.006, -5.721, -9.017], [-6.092, -2.869, -8.855], [-3.042, -2.865, -8.848], [-3.014, -8.74, -8.852], [-4.591, -8.695, -7.896], [-7.518, -8.688, -7.892], [-4.569, -2.867, -7.791], [-1.527, -2.868, -7.785], [-6.064, -5.863, -7.05], [-3.05, -0.041, -7.035], [-3.022, -5.891, -7.046], [-0.014, -0.038, -7.037], [-4.557, -7.075, -7.052], [-7.563, -7.076, -7.037], [-4.57, -1.244, -6.986], [-1.534, -1.248, -6.969], [-4.575, -10.273, -6.922], [-7.58, -10.268, -6.919], [-4.554, -4.475, -6.9], [-1.512, -4.474, -6.892], [-3.041, -11.455, -5.071], [-6.08, -11.457, -5.062], [-6.069, -5.657, -5.074], [-3.036, -5.663, -5.082], [-3.038, -8.846, -4.931], [-6.076, -8.846, -4.931], [-6.076, -3.038, -4.931], [-3.038, -3.038, -4.931], [-7.596, -10.055, -4.864], [-4.557, -10.055, -4.864], [-4.557, -4.247, -4.864], [-1.519, -4.247, -4.864], [-6.076, -1.428, -4.054], [-3.038, -1.428, -4.054], [-6.076, -7.236, -4.054], [-3.038, -7.236, -4.054], [-4.557, -1.385, -3.02], [-1.519, -1.385, -3.02], [-4.557, -7.193, -3.02], [-7.596, -7.193, -3.02], [-7.596, -10.19, -2.931], [-4.557, -10.19, -2.931], [-4.557, -4.382, -2.931], [-1.519, -4.382, -2.931], [-6.076, -10.147, -1.897], [-3.038, -10.147, -1.897], [-3.038, -4.339, -1.897], [-6.076, -4.339, -1.897], [-4.557, -1.52, -1.087], [-1.519, -1.52, -1.087], [-4.557, -7.328, -1.087], [-7.596, -7.328, -1.087], [-3.038, -2.729, -1.02], [-6.076, -2.729, -1.02], [-3.038, -8.537, -1.02], [-6.076, -8.537, -1.02], [-3.038, -0.118, -0.913], [-6.076, -0.118, -0.913], [-3.038, -5.926, -0.913], [-6.076, -5.926, -0.913], [-4.557, -1.303, 0.913], [-1.519, -1.303, 0.913], [-4.557, -7.111, 0.913], [-7.596, -7.111, 0.913], [-7.596, -10.308, 1.02], [-4.557, -10.308, 1.02], [-4.557, -4.5, 1.02], [-1.519, -4.5, 1.02], [-6.076, -11.517, 1.087], [-3.038, -11.517, 1.087], [-3.038, -5.709, 1.087], [-6.076, -5.709, 1.087], [-4.557, -2.89, 1.897], [-1.519, -2.89, 1.897], [-4.557, -8.698, 1.897], [-7.596, -8.698, 1.897], [-3.038, -2.847, 2.931], [-6.076, -2.847, 2.931], [-3.038, -8.655, 2.931], [-6.076, -8.655, 2.931], [-3.038, -0.036, 3.02], [-6.076, -0.036, 3.02], [-3.038, -5.844, 3.02], [-6.076, -5.844, 3.02], [-4.557, -11.61, 4.054], [-7.596, -11.61, 4.054], [-1.519, -5.802, 4.054], [-4.557, -5.802, 4.054], [-3.038, -2.982, 4.864], [-6.076, -2.982, 4.864], [-3.038, -8.79, 4.864], [-6.076, -8.79, 4.864], [-1.519, -4.192, 4.931], [-4.557, -4.192, 4.931], [-7.596, -10.0, 4.931], [-4.557, -10.0, 4.931], [-1.517, -1.573, 5.063], [-4.553, -1.57, 5.079], [-7.599, -7.388, 5.067], [-4.561, -7.38, 5.066], [-6.061, -8.573, 6.91], [-3.053, -8.577, 6.906], [-3.022, -2.759, 6.9], [-6.094, -2.755, 6.898], [-3.005, -0.16, 7.038], [-6.075, -0.15, 7.019], [-6.11, -5.972, 7.0], [-3.041, -5.963, 6.998], [-4.567, -7.162, 7.029], [-7.616, -7.192, 7.035], [-4.546, -1.341, 7.038], [-1.502, -1.365, 7.04], [-5.997, -10.152, 7.879], [-6.155, -4.351, 7.822], [-3.069, -10.154, 7.89], [-3.022, -4.35, 7.842], [-4.597, -4.316, 8.81], [-7.57, -10.15, 8.852], [-4.534, -10.139, 9.028], [-1.543, -4.324, 8.976], [-4.567, -7.264, 8.998], [-4.532, -1.487, 8.999], [-7.626, -7.28, 9.008], [-1.484, -1.478, 9.05], [-6.091, -7.332, 9.979], [-3.062, -7.263, 10.048], [-6.031, -1.535, 10.044], [-3.022, -1.3, 10.012], [-4.619, -4.399, 10.643], [-7.54, -10.094, 10.707], [-3.149, -5.602, 10.914], [-2.97, -8.878, 10.978], [-6.045, -3.146, 11.0], [-3.127, -2.956, 10.998], [-1.585, -4.347, 10.961], [-6.09, -5.742, 11.021], [-6.08, -11.385, 11.031], [-6.11, -8.827, 11.048], [-5.896, 0.044, 11.08], [-4.566, -10.053, 11.136], [-3.11, -2.874, 12.933], [-6.556, -6.062, 12.94], [-5.771, -0.04, 13.032], [-3.984, -9.873, 13.716], [-1.905, -4.548, 13.813], [-5.572, -7.79, 13.95], [-2.475, -0.065, 14.007], [-4.382, -1.504, 14.103], [-7.777, -8.924, 14.071], [-6.177, -3.052, 14.0], [-3.847, -6.068, 14.031], [-4.084, -3.835, 15.102], [-1.768, -6.754, 15.096], [-0.401, -0.878, 15.205], [-7.591, -11.022, 15.276], [-2.219, -2.324, 15.202], [-5.93, -5.282, 15.186], [-3.68, -8.146, 15.348], [-5.711, -9.652, 15.349], [-4.307, -1.634, 16.427], [-3.574, -10.324, 16.316], [-5.806, -7.43, 16.347], [-1.987, -4.548, 16.26], [-2.387, -0.165, 16.608], [-7.699, -8.839, 16.646], [-3.842, -5.949, 16.579], [-6.158, -3.068, 16.524], [-6.181, -0.716, 17.703], [-5.411, -9.441, 17.78], [-7.673, -6.538, 17.702], [-3.864, -3.662, 17.682], [-1.972, -2.201, 17.718], [-7.311, -10.882, 17.764], [-3.51, -7.979, 17.802], [-5.765, -5.094, 17.695], [-3.879, -1.322, 18.86], [-3.141, -10.037, 18.87], [-5.423, -7.124, 18.883], [-1.601, -4.238, 18.827], [-5.011, -11.459, 19.157], [-7.283, -8.562, 19.185], [-3.468, -5.662, 19.148], [-5.757, -2.745, 19.077], [-1.788, -2.029, 20.245], [-7.103, -10.742, 20.308], [-3.291, -7.851, 20.301], [-5.581, -4.937, 20.197], [-5.961, -0.579, 20.208], [-5.203, -9.286, 20.271], [-7.478, -6.396, 20.249], [-3.683, -3.489, 20.196]]}, "structure_relaxed_in_r2scan": {"lattice_angstrom": [[-6.077, 0.0, 0.0], [-3.038, -11.616, 0.0], [0.936, 2.03, 37.449]], "species": ["Ga", "Ga", "Ga", "Ga", "Ni", "Ni", "Ni", "Ni", "Ni", "Ni", "Ga", "Ni", "Ni", "Ga", "Ga", "Ga", "Ni", "Ni", "Ga", "Ga", "Ga", "Ga", "Ga", "O", "O", "O", "O", "O", "O", "O", "O", "Ga", "Ga", "Ga", "Ga", "Ga", "Ga", "Ga", "O", "O", "O", "O", "O", "O", "O", "O", "Ga", "Ga", "Ga", "Ga", "Ga", "Ga", "Ga", "Ga", "O", "O", "O", "O", "O", "O", "O", "O", "O", "O", "O", "O", "O", "O", "O", "O", "Ga", "Ga", "Ga", "Ga", "Ga", "Ga", "Ga", "Ga", "O", "O", "O", "O", "O", "O", "O", "O", "Ga", "Ga", "Ga", "Ga", "Ga", "Ga", "Ga", "Ga", "O", "O", "O", "O", "O", "O", "O", "O", "O", "O", "O", "O", "O", "O", "O", "O", "Ga", "Ga", "Ga", "Ga", "Ga", "Ga", "Ga", "Ga", "O", "O", "O", "O", "O", "O", "O", "O", "Ga", "Ga", "Ga", "Ga", "Ga", "Ga", "Ga", "Ga", "O", "O", "O", "O", "O", "O", "O", "O", "O", "O", "O", "O", "O", "O", "O", "O", "Ga", "Ga", "Ga", "Ga", "Ga", "Ga", "Ga", "Ga", "O", "O", "O", "O", "O", "O", "O", "O", "Ga", "Ga", "Ga", "Ga", "Ga", "Ga", "O", "O", "O", "O", "Ga", "O", "O", "O", "O", "Ga", "Ga", "Ga", "Ga", "Ni", "Ni", "Ni", "Ga", "Ni", "Ga", "Ga", "Ga", "Ni", "Ni", "Ni", "Ni", "Ni", "Ni", "Ni", "Ni", "Ga", "Ga", "Ga", "Ga", "Ni", "Ni", "Ni", "Ni", "Ni", "Ni", "Ni", "Ni", "Ga", "Ga", "Ga", "Ga", "Ni", "Ni", "Ni", "Ni", "Ga", "Ga", "Ga", "Ga", "Ni", "Ni", "Ni", "Ni", "Ni", "Ni", "Ni", "Ni"], "cartesian_positions_angstrom": [[-1.097, -0.489, -16.037], [-2.634, -6.324, -16.062], [-6.426, -9.218, -15.995], [-4.893, -3.391, -15.992], [-6.809, -4.808, -15.822], [-4.506, -7.793, -15.739], [-2.993, -1.901, -15.729], [-8.289, -10.663, -15.69], [-4.5, -5.427, -14.651], [-0.712, -2.508, -14.622], [-6.434, -6.848, -14.636], [-6.072, -11.305, -14.502], [-2.308, -8.376, -14.504], [-2.713, -3.832, -14.452], [-4.085, -9.94, -14.416], [-4.909, -1.125, -14.407], [-2.266, -5.956, -13.698], [-5.916, -8.815, -13.625], [-6.271, -4.444, -13.443], [-4.13, -7.306, -13.179], [-1.812, -1.12, -13.175], [-7.647, -10.232, -13.126], [-5.971, -8.598, -11.246], [-7.822, -10.184, -11.153], [-1.613, -1.515, -11.107], [-4.371, -7.302, -11.033], [-4.592, -1.662, -10.967], [-4.556, -4.156, -10.937], [-4.492, -9.915, -10.915], [-1.528, -4.114, -10.908], [-7.596, -7.458, -10.886], [-6.07, -2.914, -10.742], [-3.083, -2.92, -10.693], [-2.987, -8.715, -10.675], [-1.498, -5.814, -10.04], [-4.608, -11.51, -10.037], [-4.624, -0.056, -10.039], [-4.513, -5.755, -10.006], [-6.135, -11.592, -9.02], [-6.049, -5.746, -9.007], [-3.094, -11.629, -8.991], [-6.051, -8.717, -8.977], [-3.0, -5.727, -8.971], [-6.103, -2.87, -8.842], [-3.052, -2.865, -8.817], [-3.003, -8.738, -8.814], [-4.584, -8.691, -7.884], [-7.508, -8.68, -7.872], [-4.585, -2.863, -7.792], [-1.532, -2.867, -7.783], [-6.058, -5.871, -7.044], [-3.061, -0.043, -7.04], [-3.018, -5.893, -7.035], [-0.024, -0.04, -7.037], [-4.546, -7.078, -6.994], [-7.563, -7.076, -6.975], [-4.582, -1.25, -6.948], [-1.546, -1.252, -6.94], [-4.574, -10.276, -6.885], [-7.588, -10.272, -6.882], [-4.56, -4.468, -6.869], [-1.511, -4.47, -6.861], [-3.044, -11.45, -5.041], [-6.083, -11.453, -5.036], [-6.068, -5.649, -5.042], [-3.035, -5.653, -5.049], [-3.038, -8.846, -4.931], [-6.076, -8.846, -4.931], [-6.076, -3.038, -4.931], [-3.038, -3.038, -4.931], [-7.596, -10.055, -4.864], [-4.557, -10.055, -4.864], [-4.557, -4.247, -4.864], [-1.519, -4.247, -4.864], [-6.076, -1.428, -4.054], [-3.038, -1.428, -4.054], [-6.076, -7.236, -4.054], [-3.038, -7.236, -4.054], [-4.557, -1.385, -3.02], [-1.519, -1.385, -3.02], [-4.557, -7.193, -3.02], [-7.596, -7.193, -3.02], [-7.596, -10.19, -2.931], [-4.557, -10.19, -2.931], [-4.557, -4.382, -2.931], [-1.519, -4.382, -2.931], [-6.076, -10.147, -1.897], [-3.038, -10.147, -1.897], [-3.038, -4.339, -1.897], [-6.076, -4.339, -1.897], [-4.557, -1.52, -1.087], [-1.519, -1.52, -1.087], [-4.557, -7.328, -1.087], [-7.596, -7.328, -1.087], [-3.038, -2.729, -1.02], [-6.076, -2.729, -1.02], [-3.038, -8.537, -1.02], [-6.076, -8.537, -1.02], [-3.038, -0.118, -0.913], [-6.076, -0.118, -0.913], [-3.038, -5.926, -0.913], [-6.076, -5.926, -0.913], [-4.557, -1.303, 0.913], [-1.519, -1.303, 0.913], [-4.557, -7.111, 0.913], [-7.596, -7.111, 0.913], [-7.596, -10.308, 1.02], [-4.557, -10.308, 1.02], [-4.557, -4.5, 1.02], [-1.519, -4.5, 1.02], [-6.076, -11.517, 1.087], [-3.038, -11.517, 1.087], [-3.038, -5.709, 1.087], [-6.076, -5.709, 1.087], [-4.557, -2.89, 1.897], [-1.519, -2.89, 1.897], [-4.557, -8.698, 1.897], [-7.596, -8.698, 1.897], [-3.038, -2.847, 2.931], [-6.076, -2.847, 2.931], [-3.038, -8.655, 2.931], [-6.076, -8.655, 2.931], [-3.038, -0.036, 3.02], [-6.076, -0.036, 3.02], [-3.038, -5.844, 3.02], [-6.076, -5.844, 3.02], [-4.557, -11.61, 4.054], [-7.596, -11.61, 4.054], [-1.519, -5.802, 4.054], [-4.557, -5.802, 4.054], [-3.038, -2.982, 4.864], [-6.076, -2.982, 4.864], [-3.038, -8.79, 4.864], [-6.076, -8.79, 4.864], [-1.519, -4.192, 4.931], [-4.557, -4.192, 4.931], [-7.596, -10.0, 4.931], [-4.557, -10.0, 4.931], [-1.512, -1.585, 5.029], [-4.549, -1.585, 5.04], [-7.6, -7.393, 5.023], [-4.561, -7.387, 5.03], [-6.078, -8.56, 6.859], [-3.041, -8.563, 6.858], [-3.012, -2.764, 6.872], [-6.087, -2.759, 6.872], [-3.004, -0.167, 6.96], [-6.053, -0.159, 6.956], [-6.106, -5.964, 6.949], [-3.041, -5.959, 6.947], [-4.566, -7.165, 7.019], [-7.612, -7.188, 7.02], [-4.532, -1.346, 7.035], [-1.49, -1.356, 7.046], [-6.004, -10.162, 7.836], [-6.147, -4.357, 7.814], [-3.077, -10.161, 7.853], [-3.019, -4.358, 7.83], [-4.589, -4.319, 8.784], [-7.574, -10.153, 8.802], [-4.546, -10.127, 8.9], [-1.539, -4.328, 8.94], [-4.575, -7.25, 8.961], [-4.489, -1.471, 8.978], [-7.62, -7.269, 8.971], [-1.45, -1.466, 9.034], [-6.091, -7.333, 9.964], [-3.065, -7.287, 10.016], [-5.988, -1.525, 10.042], [-2.982, -1.272, 10.022], [-4.597, -4.396, 10.627], [-7.56, -10.122, 10.665], [-3.135, -5.607, 10.867], [-2.998, -8.904, 10.914], [-6.031, -3.158, 10.956], [-3.105, -2.951, 10.996], [-1.573, -4.353, 10.95], [-6.068, -5.743, 11.005], [-6.036, -11.342, 11.012], [-6.162, -8.812, 11.036], [-5.778, -0.01, 11.122], [-4.625, -9.944, 11.459], [-3.087, -2.875, 12.967], [-6.532, -6.029, 12.961], [-5.715, -0.014, 13.07], [-3.977, -9.886, 13.772], [-1.892, -4.547, 13.846], [-5.592, -7.75, 14.036], [-2.454, -0.074, 14.112], [-4.361, -1.509, 14.144], [-7.78, -8.923, 14.118], [-6.165, -3.051, 14.064], [-3.835, -6.062, 14.1], [-4.079, -3.834, 15.18], [-1.768, -6.757, 15.174], [-0.377, -0.882, 15.258], [-7.577, -11.031, 15.331], [-2.205, -2.329, 15.272], [-5.926, -5.288, 15.247], [-3.678, -8.148, 15.403], [-5.711, -9.632, 15.42], [-4.322, -1.653, 16.476], [-3.586, -10.343, 16.355], [-5.824, -7.447, 16.426], [-2.011, -4.566, 16.298], [-2.398, -0.174, 16.672], [-7.716, -8.849, 16.715], [-3.864, -5.956, 16.643], [-6.175, -3.079, 16.575], [-6.214, -0.74, 17.793], [-5.443, -9.465, 17.877], [-7.706, -6.55, 17.782], [-3.9, -3.673, 17.777], [-2.003, -2.227, 17.785], [-7.341, -10.908, 17.813], [-3.544, -8.001, 17.856], [-5.797, -5.116, 17.76], [-3.91, -1.341, 18.951], [-3.166, -10.062, 18.945], [-5.448, -7.147, 18.988], [-1.634, -4.26, 18.916], [-5.039, -11.479, 19.246], [-7.316, -8.578, 19.267], [-3.504, -5.677, 19.238], [-5.792, -2.763, 19.175], [-1.845, -2.063, 20.343], [-7.157, -10.782, 20.379], [-3.345, -7.89, 20.369], [-5.636, -4.967, 20.284], [-6.015, -0.618, 20.326], [-5.261, -9.325, 20.39], [-7.536, -6.429, 20.352], [-3.742, -3.515, 20.316]]}}], "notes_on_the_results": {"notes": ["at electron barriers under 0.31 eV the Fermi level is inside r²SCAN's own conduction band, whose electrons may hold the barrier up", "the search could add or remove atoms at the chemical potentials given, as if from a reservoir, and the interface energy includes what that gained; had the two crystals been their only source, with pure elements left over, the same cells would give 1.95 J/m², or less if those elements reacted in turn", "the valence edge is the highest level on the k-mesh, without spin–orbit coupling, so the gap and the hole barrier may be a little over this method's converged values"]}, "run_times": ["structure search with the learned potential PET-MAD, 7 runs (108 to 244 atoms): 792 to 1,906 s each on 16 vCPUs (AMD EPYC).", "r²SCAN relaxation, 4 runs (108 to 234 atoms): 157 to 651 s each on 16 vCPUs (AMD EPYC, Intel Xeon).", "r²SCAN single point (109 atoms): 415 s on 16 vCPUs (AMD EPYC).", "r²SCAN single point, 3 runs (108 to 234 atoms): 208 to 316 s each on 16 vCPUs (Intel Xeon)."]}